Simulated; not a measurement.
{"material": "Two layers of BiTeBr (Te–Bi–Br from the bottom), parallel", "series": ["One layer on BiTeBr (Te–Bi–Br from the bottom), parallel, on a common lattice: the upper layer changes", "BiTeBr (Te–Bi–Br from the bottom) on one layer, parallel, on a common lattice: the lower layer changes"], "method": "Plane-wave PAW DFT in VASP, with static nuclei and a dipole correction, for a free-standing stack. It's relaxed in r²SCAN+rVV10 at 380 eV and 9×9 k-points, and again in each of rev-vdW-DF2, optB86b-vdW and LDA, on that method's own lattice. The lattice is the lone layer's. HSE06-D3(BJ) gives single points on the r²SCAN+rVV10 structures, at 380 eV and 9×9 k-points. Levels are generalised Kohn–Sham ones, on the mesh and the lines of symmetry, or for HSE06 on its mesh and at the main method's edges and valleys. Spin–orbit coupling is left out unless it's named, and starts with spin were tried in r²SCAN+rVV10. Each layer's type of structure is assumed, and it may never have been made in that form. The whole upper layer is shifted along the cell's long diagonal, and at each shift only its mean place in the plane is held. Each stacking keeps its symmetry, which in the hollows is threefold. Barriers and stresses are read from a Fourier series through those energies and slopes. Real bilayers switch by moving their walls, so the barrier gives no coercive field. The FFT grids are set by hand, so that compared runs share them, and VASP warns wherever one is under its accurate size.", "definitions": "In the eclipsed stacking the facing anions lie over each other, and the hollow ones are a third and two thirds of the cell's long diagonal from it. A stacking's letters are its planes' sites from the bottom, with capitals for the anions and a space between layers. Two layers are parallel if the sites run the same way from the first plane of each to its second. The binding energy is against the layers alone on the same lattice, per area of one interface, and a spacing is between the facing planes of atoms. The potential's step is the electrostatic potential in the vacuum above less that below, and so is positive where the dipole points up. An electron's vacuum level is that much higher below than above. The polarisation is the dipole per area, which is ε₀ times the step. The moved electrons are those that cross the middle of a gap as the layers are put together.", "known_errors": ["Against measurements, r²SCAN+rVV10's mean absolute error, as a share of their mean, is 16% for the steps of BN's and four dichalcogenides' parallel stacks of 2 to 6 layers (chiefly Wang et al., arXiv:2108.07659, and Cao et al., arXiv:2407.20303; 14 values, mostly too low; 18% in changes between like cases, with 13 of 16 the right way; mark met); 2.8% for a BN bilayer's steps up to 1.7 GPa (arXiv:2609.30491; 5 values, mostly too high; 13% in changes between like cases, with 10 of 10 the right way; mark met); 6% for the splittings at K between the layers of WSe₂ (2 values; 36% in changes between like cases, with 1 of 1 the right way; mark met); 7% for bilayers' shear modes (10 values, mostly too low; 29% in changes between like cases, with 4 of 4 the right way; mark met); 6% for their breathing modes (7 values, mostly too low; 48% in changes between like cases, with 5 of 5 the right way; mark met); 51% for a shear wall's width in WS₂ (Weston et al., arXiv:1911.12664, who don't define it; 1 value, too high; mark missed); 0.3% for hexagonal layers' lattice constants, against their bulk crystals' (11 values, mostly too high; 2.2% in changes between like cases, with 53 of 53 the right way; mark met); 1.6% for the distances between layers' middles, against their bulk crystals' (13 values, mostly too high; 3.4% in changes between like cases, with 67 of 67 the right way; mark met). The marks are our own, and were set beforehand.", "Barriers and binding energies weren't checked against measurements. In an early sample of these bilayers, the bridge's energy differs from the RPA's by 6% (40 cases, and 30% at worst) in r²SCAN+rVV10, and by 77% (40 cases, mostly above, and 124% at worst) in HSE06-D3(BJ). Neither the RPA nor HSE06-D3(BJ) has its own spacings, on which that energy depends steeply.", "The LDA has no long-range dispersion. Its binding energies in an early sample of bilayers differ from r²SCAN+rVV10's by 34% (144 cases, mostly below, and 50% at worst).", "In an early sample, Quantum ESPRESSO differs from VASP by 7% (47 cases, mostly below, and at worst −9.9 against +1.9 mV) in the step, and 11% (56 cases, mostly below, and 18% at worst) in the bridge's energy. Each such percentage is the sum of the differences' sizes over the sum of the values'. A later case can differ by more than the sample's worst.", "A Janus layer's own step differs between the codes through Quantum ESPRESSO's potentials, which were made for PBE. In one MoSSe layer its step is 11% under VASP's with PseudoDojo's and 5% over with SG15's, while harder potentials move VASP's by under 2%.", "Band edges and gaps weren't checked against measurements. These methods' gaps, HSE06's included, are usually under a free layer's quasiparticle gap.", "That coupling would move an edge on those atoms by tenths of an eV, and usually narrow the gap."], "layers_from_the_bottom": [{"layer": "BiTeBr (Te–Bi–Br from the bottom)", "structure": "octahedral (T)", "r²SCAN+rVV10": {"own_lattice_constant_A": 4.276, "strain_percent": 0.0, "size_of_its_own_step_V": 0.798}}], "symmetry": "The two hollow stackings aren't related by symmetry, so they can differ in energy, and their dipoles needn't be opposite.", "lattice_constant_A": {"r²SCAN+rVV10": 4.276, "rev-vdW-DF2": 4.279, "optB86b-vdW": 4.265, "LDA": 4.211}, "binding_energy_in_the_lower_hollow_meV_per_A2": {"r²SCAN+rVV10": 13.15, "LDA": 10.63}, "stackings": {"first hollow": {"sites": "AbC AbC", "spacing_A": {"r²SCAN+rVV10": 3.141, "rev-vdW-DF2": 3.034, "optB86b-vdW": 3.042, "LDA": 2.851}, "potential's_step_mV": {"r²SCAN+rVV10": -1599.0, "rev-vdW-DF2": -1561.9, "optB86b-vdW": -1563.6, "LDA": -1374.0, "HSE06-D3(BJ)": -1745.5}, "upward_force_left_on_the_upper_layer_eV_per_A_per_cell": {"HSE06-D3(BJ)": -0.105}, "electrons_moved_up_1e12_per_cm2": {"r²SCAN+rVV10": [-0.36]}, "shear_mode_of_rigid_layers_per_cm": {"r²SCAN+rVV10": 12.4, "optB86b-vdW": 13.2, "LDA": 15.1}, "breathing_mode_of_rigid_layers_per_cm": {"r²SCAN+rVV10": 21.4, "rev-vdW-DF2": 21.7, "optB86b-vdW": 21.7, "LDA": 24.5}, "gap_eV": {"r²SCAN+rVV10": 1.196, "rev-vdW-DF2": 0.965, "optB86b-vdW": 0.994, "LDA": 1.007, "HSE06": 1.416}, "valence_and_conduction_edges_against_the_vacuum_above_eV": {"r²SCAN+rVV10": [-6.752, -5.556], "rev-vdW-DF2": [-6.681, -5.716], "optB86b-vdW": [-6.628, -5.634], "LDA": [-6.556, -5.549], "HSE06": [-7.01, -5.595]}, "their_places": {"r²SCAN+rVV10": ["0.24 of the way from Γ to K, with 5% and 95% on the layers from the bottom", "Γ, with 93% and 7% on the layers from the bottom"], "HSE06": ["0.24 of the way from Γ to K, with 4% and 96% on the layers from the bottom", "Γ, with 94% and 6% on the layers from the bottom"]}}, "second hollow": {"sites": "AbC BcA", "energy_over_the_first_hollow_meV_per_cell": {"r²SCAN+rVV10": 4.77, "LDA": 14.33, "HSE06-D3(BJ)": 14.56}, "spacing_A": {"r²SCAN+rVV10": 3.206, "rev-vdW-DF2": 3.132, "optB86b-vdW": 3.13, "LDA": 2.968}, "potential's_step_mV": {"r²SCAN+rVV10": -1574.8, "rev-vdW-DF2": -1544.6, "optB86b-vdW": -1545.1, "LDA": -1339.0, "HSE06-D3(BJ)": -1717.5}, "upward_force_left_on_the_upper_layer_eV_per_A_per_cell": {"HSE06-D3(BJ)": -0.092}, "electrons_moved_up_1e12_per_cm2": {"r²SCAN+rVV10": [-0.91]}, "shear_mode_of_rigid_layers_per_cm": {"r²SCAN+rVV10": 11.0, "optB86b-vdW": 11.1, "LDA": 11.8}, "breathing_mode_of_rigid_layers_per_cm": {"r²SCAN+rVV10": 21.8, "rev-vdW-DF2": 22.0, "optB86b-vdW": 22.3, "LDA": 24.3}, "gap_eV": {"r²SCAN+rVV10": 1.224, "rev-vdW-DF2": 0.982, "optB86b-vdW": 1.012, "LDA": 1.032, "HSE06": 1.446}, "valence_and_conduction_edges_against_the_vacuum_above_eV": {"r²SCAN+rVV10": [-6.753, -5.53], "rev-vdW-DF2": [-6.68, -5.698], "optB86b-vdW": [-6.627, -5.615], "LDA": [-6.55, -5.518], "HSE06": [-7.013, -5.567]}, "their_places": {"r²SCAN+rVV10": ["0.24 of the way from Γ to K, with 4% and 96% on the layers from the bottom", "Γ, with 93% and 7% on the layers from the bottom"], "HSE06": ["0.24 of the way from Γ to K, with 4% and 96% on the layers from the bottom", "Γ, with 94% and 6% on the layers from the bottom"]}}, "bridge": {"sites": "midway between the hollows", "energy_over_the_first_hollow_meV_per_cell": {"r²SCAN+rVV10": 21.17, "LDA": 28.99, "HSE06-D3(BJ)": 37.88}, "spacing_A": {"r²SCAN+rVV10": 3.324, "LDA": 3.073}, "potential's_step_mV": {"r²SCAN+rVV10": -1584.1, "LDA": -1346.0, "HSE06-D3(BJ)": -1730.3}, "upward_force_left_on_the_upper_layer_eV_per_A_per_cell": {"HSE06-D3(BJ)": -0.095}}, "eclipsed": {"sites": "AbC CaB", "energy_over_the_first_hollow_meV_per_cell": {"r²SCAN+rVV10": 84.67, "LDA": 86.32, "HSE06-D3(BJ)": 141.35}, "spacing_A": {"r²SCAN+rVV10": 3.946, "rev-vdW-DF2": 3.843, "optB86b-vdW": 3.839, "LDA": 3.711}, "potential's_step_mV": {"r²SCAN+rVV10": -1569.9, "rev-vdW-DF2": -1540.0, "optB86b-vdW": -1537.2, "LDA": -1325.4, "HSE06-D3(BJ)": -1720.1}, "upward_force_left_on_the_upper_layer_eV_per_A_per_cell": {"HSE06-D3(BJ)": -0.073}}}, "sliding_between_the_hollows": {"change_in_the_step_from_the_first_to_the_second_mV": {"r²SCAN+rVV10": 24.2, "rev-vdW-DF2": 17.3, "optB86b-vdW": 18.5, "LDA": 35.1, "HSE06-D3(BJ)": 28.0}, "half_the_change_in_polarisation_pC_per_m": {"r²SCAN+rVV10": 0.107, "rev-vdW-DF2": 0.077, "optB86b-vdW": 0.082, "LDA": 0.155, "HSE06-D3(BJ)": 0.124}, "methods_agree_on_that_change's_sign": "yes", "methods_agree_on_the_lower_hollow": "yes", "barrier_from_the_lower_hollow_meV_per_cell": {"r²SCAN+rVV10": 21.2, "LDA": 29.28}, "barrier_from_the_lower_hollow_meV_per_A2": {"r²SCAN+rVV10": 1.338, "LDA": 1.906}, "barrier_from_the_higher_hollow_meV_per_cell": {"r²SCAN+rVV10": 16.43, "LDA": 14.94}, "largest_shear_stress_out_of_the_lower_hollow_MPa": {"r²SCAN+rVV10": 271.0, "LDA": 385.0}}, "r²SCAN+rVV10_along_the_long_diagonal": {"shift_from_the_eclipsed_stacking_A": [0.0, 1.234, 2.469, 3.086, 3.703, 4.321, 4.938, 6.172], "energy_meV_per_cell": [84.67, 56.85, 0.0, 12.04, 21.17, 14.64, 4.77, 57.01], "spacing_A": [3.946, 3.636, 3.141, 3.235, 3.324, 3.276, 3.206, 3.643], "potential's_step_mV": [-1569.9, -1575.7, -1599.0, -1590.7, -1584.1, -1577.0, -1574.8, -1573.8]}, "r²SCAN+rVV10_structure_in_the_first_hollow": {"cell_A": [[3.7034, -2.1382, 0.0], [3.7034, 2.1382, 0.0], [0.0, 0.0, 25.0]], "fractional_positions": {"Te": "0.0000 0.0000 0.2939; 0.0000 0.0000 0.5628", "Bi": "0.3333 0.3333 0.3640; 0.3333 0.3333 0.6331", "Br": "0.6667 0.6667 0.4372; 0.6667 0.6667 0.7062"}}, "run_times": ["r²SCAN+rVV10 relaxation in VASP, 6 runs (3 to 6 atoms): 66 to 586 s each on 8 vCPUs (AMD EPYC, Intel Xeon).", "r²SCAN+rVV10 relaxation in VASP, 6 runs (6 atoms): 284 to 585 s each on 16 vCPUs (AMD EPYC, Intel Xeon).", "r²SCAN+rVV10 single point and bands in VASP, 2 runs (6 atoms): 179 to 220 s each on 16 vCPUs (AMD EPYC).", "r²SCAN+rVV10 single points in VASP, 2 runs (6 atoms): 505 to 572 s each on 8 vCPUs (AMD EPYC).", "rev-vdW-DF2 relaxation in VASP, 10 runs (3 to 6 atoms): 43 to 492 s each on 8 vCPUs (AMD EPYC, Intel Xeon).", "rev-vdW-DF2 single point and bands in VASP, 2 runs (6 atoms): 133 to 150 s each on 8 vCPUs (AMD EPYC).", "rev-vdW-DF2 single point and bands with spin–orbit coupling in VASP, 2 runs (6 atoms): 401 to 567 s each on 16 vCPUs (Intel Xeon).", "rev-vdW-DF2 single points in VASP, 2 runs (6 atoms): 274 to 313 s each on 8 vCPUs (Intel Xeon).", "optB86b-vdW relaxation in VASP, 10 runs (3 to 6 atoms): 50 to 545 s each on 8 vCPUs (AMD EPYC, Intel Xeon).", "optB86b-vdW single point and bands in VASP, 2 runs (6 atoms): 133 to 138 s each on 8 vCPUs (AMD EPYC).", "optB86b-vdW single points in VASP, 2 runs (6 atoms): 212 to 303 s each on 8 vCPUs (AMD EPYC).", "LDA relaxation in VASP, 10 runs (3 to 6 atoms): 17 to 355 s each on 8 vCPUs (AMD EPYC).", "LDA single point and bands in VASP, 2 runs (6 atoms): 111 to 124 s each on 8 vCPUs (AMD EPYC).", "LDA single points in VASP, 2 runs (6 atoms): 141 to 192 s each on 8 vCPUs (AMD EPYC, Intel Xeon).", "HSE06-D3(BJ) single point in VASP, 4 runs (6 atoms): 1,112 to 4,509 s each on 32 vCPUs (AMD EPYC, Intel Xeon).", "r²SCAN+rVV10 single points with spin in VASP, 2 runs (6 atoms): 570 to 590 s each on 8 vCPUs (AMD EPYC).", "r²SCAN+rVV10 single points of the layers, together and alone, in VASP, 2 runs (6 atoms): 247 to 272 s each on 8 vCPUs (AMD EPYC)."]}